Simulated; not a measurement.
{"formula": "LuTa7O19", "space_group": "P-6c2", "property": "pair of antisites", "of": {"defect": "Lu and Ta on each other's sites", "charge": 0}, "method": {"name": "r²SCAN supercell, relaxed in a fixed cell", "program": "dft", "known_error": "It wasn't checked against measurement; in our tests larger cells changed it by up to 0.52 eV, and may change it by more where the two atoms aren't neighbours or leave their sites."}, "notes": ["Two nearby atoms of unlike elements, from among Lu and Ta, were exchanged in a supercell of 162 atoms that repeats every 10.7 Å, and all atoms were relaxed in the fixed cell.", "Only the neutral defect was calculated, though in a crystal with a gap a charged one may cost less.", "An element's sites are numbered in the order in which the structure lists them.", "The values leave out spin–orbit coupling.", "The remaining notes are on the crystal's structure and ground state.", "In a wide-gap oxide of Ti, V, Nb, Ta, Mo or W, the gap in r²SCAN is typically 0 to 15% below the measured edge of absorption, by our tests.", "With spin–orbit coupling a gap in r²SCAN is usually too narrow, so it needn't be nearer the real one than the gap without."], "caution": "The crystal's structure or ground state is in some doubt; see the notes after the results.", "structure": {"cell": {"a": 6.202, "c": 19.881}, "sites": [["Lu", "2a", 0, 0, 0], ["Ta", "2c", "1/3", "2/3", 0], ["Ta", "12l", 0.0268, 0.333, 0.1556], ["O", "4g", 0, 0, 0.1314], ["O", "4h", "1/3", "2/3", 0.1654], ["O", "6k", 0.0457, 0.2909, 0.25], ["O", "12l", 0.0963, 0.3742, 0.0554], ["O", "12l", 0.4206, 0.0869, 0.6531]], "relaxed_in": "r²SCAN", "starting_structure": "a calculated one from the Materials Project"}, "values": {"energy_to_exchange_two_nearby_atoms_eV": 1.96}, "ground_state": {"method": "r²SCAN", "program": "dft", "energy_above_hull_meV_per_atom": 5, "magnetic_order": "none"}, "notes_on_the_results": {"notes": ["The cheapest pair is Lu–Ta1 (3.58 Å), whose exchange takes 1.96 eV.", "The mean distance to the atoms that were nearest to each site goes from 2.42 to 2.29 Å with Ta on Lu's site (8 O, which end at 1.91 to 3.03 Å) and from 2.00 to 2.31 Å with Lu on Ta1's site (6 O, which end at 2.22 to 2.44 Å). Those atoms are each site's nearest before the swap, and needn't be so afterwards. The distances that shorten by 0.4 Å or more, to under 3.6 Å, are 2 O–Ta from 2.36 to 1.91 Å, 2 Lu–O from 3.29 to 2.65 Å, 4 O–O from 3.62 to 2.93 Å and 4 O–O from 3.64 to 3.09 Å. In all, 2 O move by 0.7 Å.", "The crystal's gap in r²SCAN is 3.81 eV, and the swap leaves no level deep in it, and no free electrons or holes. Its empty levels lie down to about 0.1 eV under the conduction band.", "A learned potential (PET-OMat) gave DFT its first guess, and found no other low minimum by pushing the atoms around this pair, leaving aside any in which it goes back. A further pair was relaxed only with that potential, which puts Lu–Ta2 (3.68 Å) higher, though it can misrank them.", "The remaining notes are on the crystal's structure and ground state.", "The ground state's band edges weren't searched for again with spin–orbit coupling, so its gap with that may be too wide."]}, "run_times": {"this_property": ["Choice of a supercell: 1 s on 16 vCPUs (AMD EPYC).", "The learned potential PET-OMat, relaxations of a supercell with an antisite pair (162 atoms, 2 defect positions): 3.0 min on 16 vCPUs (AMD EPYC).", "r²SCAN relaxation in a fixed cell, 2 runs (162 atoms, 4 k-points, 7 steps): 1.9 to 2.9 min each on 16 vCPUs (Intel Xeon).", "r²SCAN single point, 4 runs: from 26 s (54 atoms, 54 k-points) to 2.7 min (162 atoms, 18 k-points) on 16 vCPUs (Intel Xeon), summing to 6.0 min.", "r²SCAN single point (54 atoms, 12 k-points): 33 s on 4 vCPUs (Intel Xeon).", "Together these used 3.8 vCPU-hours.", "Its runs, timed or not, include those on the perfect crystal."]}}